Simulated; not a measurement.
{"formula": "Mn2Ni3Ge", "space_group": "R-3m", "property": "magnetic ground state among collinear orders", "method": {"name": "r²SCAN", "program": "dft", "known_error": "On metals of V to Ni other than oxides and halides in our tests, it told rightly whether a magnet has a net moment or is an antiferromagnet in 82 of 96, made strong magnets' net moments 14% too large on average, and gave moments to 13 of 22 that have no magnetic order. Its competing phases and elements may have used one too. Put on one zero, their energies agreed within 0.13 meV per atom in nine of ten, but about one magnetic run in fifty ended in another state."}, "notes": ["The moments are spins alone, and a site's is that within a sphere whose radius is about 0.4 of its atom's shortest bond.", "Plain r²SCAN's moments in the antiferromagnetic metals that we tested were about right where the measured ones are large, but 1 to 2 μB too high where those are about 2 μB or less. Plain r²SCAN also gives moments, small or large, to many metals that have no magnetic order.", "r²SCAN's large moments on Mn made several metals' volumes over 5% too large in our tests."], "caution": "Some of these results are doubtful; see the notes after them.", "structure": {"cell": {"a": 4.825, "c": 11.181}, "sites": [["Mn", "6c", 0, 0, 0.3776], ["Ni", "9d", 0.5, 0, 0.5], ["Ge", "3a", 0, 0, 0]], "relaxed_in": "r²SCAN", "starting_structure": "a calculated one from the Alexandria database"}, "values": {"magnetic_order": "antiferromagnetic", "kind_of_order_is_decided_in_this_method": true, "net_moment_μB_per_formula_unit": 0.0, "site_moments_μB": {"Mn": [4.02, -4.02]}, "list_of_orders": [{"order": "the ground state's order (spins opposed in all of the Mn–Mn pairs at 2.77 Å and all at 2.95 Å)", "energy_meV_per_magnetic_atom": -37}, {"order": "parallel spins", "energy_meV_per_magnetic_atom": 0}, {"order": "spins opposed in all of the Mn–Mn pairs at 2.77 Å and 2/3 at 2.95 Å", "energy_meV_per_magnetic_atom": 7.8}, {"order": "spins opposed in none of the Mn–Mn pairs at 2.77 Å and 2/3 at 2.95 Å", "energy_meV_per_magnetic_atom": 16.1}]}, "ground_state": {"method": "r²SCAN", "program": "dft", "energy_above_hull_meV_per_atom": 9}, "notes_on_the_results": {"notes": ["By their coarse meshes of k-points, the list's energies can be several meV off.", "The crystal lies 9 meV per atom above another structure of this formula, one from our own calculations in space group P6_3/mmc.", "Spins are opposed in all of the Mn–Mn pairs at 2.74 Å and in all at 2.96 Å. The spins form alternating (012) layers, 1.7 Å apart.", "This is the lowest state found from nine collinear starts. The list's distances and energies, per Mn, are from rougher runs with fewer k-points, on the structure relaxed from parallel spins. With the two compared states relaxed and with the full k-points, this state lies 39 meV per Mn below parallel spins. The list leaves out further states, from +16.3 up."]}}